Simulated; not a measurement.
{"formula": "KCdGeAs2", "space_group": "P-1", "property": "Bader charges", "method": {"name": "r²SCAN+rVV10, with Bader's analysis of the density", "program": "our DFT code", "known_error": "In our tests on over 100 crystals, our DFT code's and VASP's mean charges of an element differed by 0.01 e in the median, and by about 0.3 e at most, in perchlorates, where our DFT code's match a calculation with all the electrons."}, "notes": ["Sites are numbered by element in the order of the structure's list, and are given only where an element's atoms differ by 0.05 e or more.", "A Bader charge is not an oxidation state: in a salt it's usually smaller, and in an alloy it also counts how the atoms share the space.", "Our own script averages the atoms' charges, and gives any maximum of the density on a bond between two like atoms of a non-metal or metalloid to those atoms."], "caution": "The crystal's structure or ground state is in some doubt; see the notes after the results.", "values": {"mean_charges_e": {"K": 0.8, "Cd": 0.43, "Ge": 0.34, "As": -0.78}, "charges_of_unlike_sites_e": {"As1": -0.7, "As2": -0.82, "As3": -0.75, "As4": -0.86}, "mean_basin_volumes_Å3": {"K": 21.8, "Cd": 22.1, "Ge": 18.8, "As": 33.5}}, "structure": {"cell": {"a": 7.96, "b": 8.376, "c": 8.704, "alpha": 71.16, "beta": 75.23, "gamma": 73.76}, "sites": [["K", "2i", 0.0442, 0.2299, 0.1777], ["K", "2i", 0.0601, 0.1942, 0.6899], ["Cd", "2i", 0.4749, 0.8286, 0.6664], ["Cd", "2i", 0.4934, 0.8987, 0.1855], ["Ge", "2i", 0.3397, 0.5515, 0.5268], ["Ge", "2i", 0.4537, 0.5857, 0.0995], ["As", "2i", 0.2494, 0.4444, 0.3333], ["As", "2i", 0.2577, 0.8704, 0.465], ["As", "2i", 0.2704, 0.4088, 0.8206], ["As", "2i", 0.291, 0.8725, 0.9666]], "relaxed_in": "r²SCAN+rVV10", "starting_structure": "a measured one from the Crystallography Open Database"}, "ground_state": {"method": "r²SCAN+rVV10", "program": "our DFT code", "energy_above_hull_meV_per_atom": 0, "magnetic_order": "none"}, "notes_on_the_results": {"notes": ["The remaining notes are on the crystal's structure and ground state.", "At its size, the gap in r²SCAN+rVV10 is typically 20 to 40% too narrow, by our tests, and can be under half the real one."]}, "run_times": {"this_property": ["Our DFT code, r²SCAN+rVV10 single point with Bader charges (20 atoms, 80 k-points): 39 s on 16 vCPUs (AMD EPYC)."]}}